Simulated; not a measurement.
{"formula": "SiC", "space_group": "P6_3mc", "property": "point defect", "of": {"defect": "Al on Si's site", "site": ["Si", "2b", "1/3", "2/3", 0.2501]}, "method": {"name": "r²SCAN supercell at one k-point, searched from several starting structures in PBEsol, corrected for its size, and set against HSE06's band edges, with the energies of the states that are stable or nearly so from a larger supercell of 184 atoms", "program": "VASP 6.6.1, with our DFT code for the band edges and the permittivity, and pydefect 0.10.1 for the correction", "known_error": "Twenty-four acceptors' levels were 0.26 eV from measured ones on average, and mostly too deep, and localised holes were up to 0.8 eV too deep; formation energies were 0.5 eV off for Schottky and Frenkel pairs, nearly all in halides, and a like calculation of neutral oxygen vacancies was 0.8 eV off; those tests had no larger supercell, with which 21 acceptors' error fell from 0.22 to 0.16 eV."}, "notes": ["The remaining notes are on the crystal's structure and ground state.", "A crystal with this formula and space group has been made, but this one began from another, predicted structure, and needn't have the same arrangement of atoms.", "The gap in r²SCAN is typically 20 to 30% too narrow, by our tests."], "caution": "Some of these results are doubtful; see the notes after them.", "structure": {"cell": {"a": 3.078, "c": 10.076}, "sites": [["Si", "2a", 0, 0, 0], ["Si", "2b", "1/3", "2/3", 0.2501], ["C", "2a", 0, 0, 0.1874], ["C", "2b", "1/3", "2/3", 0.4381]], "relaxed_in": "r²SCAN", "starting_structure": "a calculated one from the Alexandria database"}, "values": {"host_band_gap_eV": 3.14, "stable_charges": [0, -1], "further_charges_may_be_stable": true, "transition_levels": [{"charges": "0/-1", "above_valence_band_eV": 0.24, "below_conduction_band_eV": 2.9}], "formation_energy_with_fermi_level_at_valence_band_top_eV": {"0": 1.89, "-1": 2.13}, "formation_energy_with_fermi_level_in_mid_gap_eV": 0.56, "growth_for_these_energies": {"favours_the_defect": "most", "chemical_potentials_from_elements_at_0_K_eV": {"Al": -0.39, "Si": -0.6}, "in_equilibrium_with": ["elemental C", "solid Al₄C₃ from the Materials Project"]}, "unpaired_electrons": {"0": 1, "-1": 0}}, "measured": ["Measured on SiC (4H, P63mc): defect level above the valence band 0.2 eV (for Al, acceptor).", "Measured on SiC (4H, P63mc): defect level above the valence band 183 meV (for Al, 300 K, acceptor).", "Measured on SiC (4H, P63mc): defect level above the valence band 220 meV (for Al, acceptor, average level).", "Measured on SiC (4H, P63mc): defect level above the valence band 191 meV (for Al, acceptor, cubic site, photoluminescence).", "Measured on SiC (4H, P63mc): defect level above the valence band 200 meV (for Al, acceptor, approximate)."], "ground_state": {"method": "r²SCAN", "program": "our DFT code", "energy_above_hull_meV_per_atom": 0, "magnetic_order": "none"}, "notes_on_the_results": {"notes": ["Charges from +1 to −1 were calculated, in a supercell of 96 atoms whose images lie 10.1 Å apart. There, at one mean-value k-point, away from Γ, VASP relaxed 16 defect structures with PBEsol, and then, with r²SCAN, the best at each charge that the defect held. A relaxation stops, often at its first step in the second functional, once it is predicted to gain under 4 meV more in the first or 8 meV in the second, and that gain is counted. One that runs out of steps may have up to 50 meV left. The size correction (after Kumagai and Oba) uses a static permittivity of 9.8 to 10.4 by axis. Each of two sites of Si had its own search through the charges. The numbers here are for the site Si2, on which the defect costs least in r²SCAN, to within 0.05 eV, at a charge of −1.", "Aligned by the mean electrostatic potential, HSE06's valence-band top lies 0.49 eV below r²SCAN's, and its conduction-band bottom 0.04 eV above r²SCAN's, whose gap is 2.61 eV with the supercell's settings. Unless it is said below, a deep level stays put while those edges move, so its depth changes by that edge's shift.", "With r²SCAN, VASP also relaxed the states that are stable or nearly so in a larger supercell, of 184 atoms whose images lie 13.0 Å apart, and corrected them likewise. That changed their energies by −0.24 eV at 0 with the hole trapped and −0.01 eV at −1. The results include those changes, while the structures, the relaxation that follows a capture and any other state's energy are the first cell's. Counting from the valence-band top, the first cell alone gave (0/−1) shallow, about 0.15 eV from the valence-band top by a hydrogen-like model.", "At the level (0/−1) the hole is localised on a single C (one with 1 Al and 3 Si neighbours), though it is at the point of spreading. Its energy is taken from the orbital that it empties, in the distorted cell with that orbital filled, since r²SCAN would spread it out, and moves with the valence-band top from r²SCAN to HSE06. It isn't known whether the defect can turn positive, since no starting structure put a second hole into the first one's distortion.", "At a charge of −1, it has 4 C at 1.98 Å, where Si had 4 C at 1.89 Å. At a charge of 0 the defect has the localised hole. 40% of its orbital is on one C, with 6% on another C nearby. The first C's 3 bonds to Si, of 1.85 Å, lengthen by 0.09 Å, and its bond to Al, of 1.97 Å, lengthens by 0.25 Å.", "The following capture's numbers are only for information, and aren't settled, since the carrier is loosely trapped, and in GaN such a one's emission came out 0.8 eV too low. At a charge of 0 the defect can capture an electron from the conduction-band bottom, which frees 2.90 eV. The atoms then move, by 1.4 amu^½ Å in mass-weighted distance, and give 1.12 eV to phonons, so the emission peaks at 1.78 eV. Of that relaxation, 0.11 eV is the correction for the cell's size, mostly for the ions' polarisation beyond it. The motion and its forces are only those within the cell. By the forces that set off that motion, the phonons' mean energy is 72 meV, and so the Huang–Rhys factor is 16. That makes the band 0.67 eV wide at half its height in the cold, and 0.71 eV at 300 K. The two states' parabolas cross 0.70 eV up, which is the classical barrier to capture without light. Any error in HSE06's gap passes into these energies.", "The levels on the other site are only for information, and are from r²SCAN's energies in the first supercell, counted from HSE06's valence-band top. On Si1 it costs 0.01 eV more in mid-gap, and has (0/−1) shallow, about 0.15 eV from the valence-band top by a hydrogen-like model.", "With the Fermi level less than 1.01 eV below the conduction-band bottom its energy is below zero, so it would form until it had pushed the Fermi level back.", "At a charge of 0 the hole is no deeper than so loose a carrier can come out too deep, so it may not be localised at all. In GaN, two holes that spread as far over their neighbours as this one still came out about 0.2 eV too deep in the larger supercell. Only the nearest neighbours are listed, so longer bonds may be left out. An element's sites are numbered in the order in which the structure lists them. HSE06 often makes so wide a gap too narrow, by a few tenths of an eV or, in the widest, by over 2 eV, so levels may lie further from one edge or both than is given, and one just inside the true gap may be missed. The edges' error also passes into the formation energies of charged states, and of those with a shallow or localised carrier.", "The remaining notes are on the crystal's structure and ground state.", "Another structure of this formula is level with the crystal within the error of its estimate. The estimate rests on a stored DFT result in VASP's r²SCAN, shifted by a fit to the scale of our DFT code's r²SCAN. Only the shift depends on a structure that a learned potential relaxed."]}, "run_times": {"this_property": ["Our DFT code, r²SCAN single point (8 atoms, 192 k-points): 10 s on 4 vCPUs (Intel Xeon).", "Our DFT code, HSE06 single point with band energies (8 atoms, 192 k-points, bands at 2 k-points): 10 s on 16 vCPUs (Intel Xeon).", "Our DFT code, r²SCAN single point with band energies (8 atoms, 300 k-points, bands at 4 k-points): 7 s on 4 vCPUs (Intel Xeon).", "Our DFT code, r²SCAN DFPT Γ-point phonons, permittivity and Born charges with their ground state (8 atoms, 192 k-points, 192-point k-mesh for the density and further k-points of its own for the field's response): 13 s on 16 vCPUs (Intel Xeon).", "pydefect, finite-size charge corrections, 22 runs: 2 to 4 s each on 4 vCPUs (AMD EPYC), summing to 65 s.", "Its runs, timed or not, include those on the perfect crystal, and any on an element, but not those behind its hull of competing phases."]}}